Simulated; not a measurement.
{"formula": "Ba2MgWO6", "space_group": "Fm-3m", "property": "relaxed structure and ground state", "method": {"name": "PBE+U (U = 6.2 eV on W)", "program": "dft", "in_general": "The crystal is relaxed with density functional theory in a plane-wave PAW code, using PBE+U, with spin. That is PBE, a GGA functional, with Dudarev's U of 2.4 eV on V, 2.8 eV on Cr, 3.9 eV on Mn, 3.5 eV on Fe, 3.32 eV on Co, 6.2 eV on Ni, 4.38 eV on Mo and 6.2 eV on W. DFT starts from a learned potential's guess (PET-MAD or PET-OMat) where that lies near the starting structure, and from the starting structure too where the guess goes far. A few collinear magnetic orders are tried wherever a moment survives, and the relaxation keeps the starting symmetry unless such an order, or an order of the orbitals, lowers it. All this is at 0 K, for perfectly ordered crystals, without zero-point energy, spin–orbit coupling or long-range dispersion forces. Each U acts on the metal's d orbitals, made orthogonal to its neighbours' orbitals. The values are those that Wang et al. use (2021, Sci. Rep. 11, 15496), but we refitted V's, Cr's and Fe's to measured enthalpies, since theirs act on other orbitals and are too strong on these. With a U the d electrons can settle in several states, so the DFT code searches for the lowest within the cell. Where its orbitals have less symmetry than the crystal, the atoms are free to follow.", "caveats": ["The reference energies of O₂, F₂, Cl₂ and each metal with a U, and most values of U, were fitted to measured formation enthalpies, which may have included this crystal's."]}, "values": {"volume_Å3_per_atom": 13.68, "density_g_per_cm3": 7.02, "formation_energy_eV_per_atom": -2.907, "band_gap_eV": 3.09, "least_direct_gap_eV": 3.14, "magnetic_order": "none"}, "structure": {"cell": {"a": 8.18}, "sites": [["Ba", "8c", 0.25, 0.25, 0.25], ["Mg", "4a", 0, 0, 0], ["W", "4b", 0.5, 0.5, 0.5], ["O", "24e", 0.2622, 0, 0]], "relaxed_in": "PBE+U (U = 6.2 eV on W)", "starting_structure": "a measured one from the Crystallography Open Database", "before_relaxation": {"space_group": "Fm-3m", "cell": {"a": 8.108}, "sites": [["Ba", "8c", 0.25, 0.25, 0.25], ["Mg", "4a", 0, 0, 0], ["W", "4b", 0.5, 0.5, 0.5], ["O", "24e", 0.262, 0, 0]]}}, "measured": ["Measured at an unlisted temperature: a = 8.108 Å (Day et al., Journal of Solid State Chemistry, 2011; COD 1563080). The relaxed volume is 2.7% larger. In the measured cell, the relaxed fractional coordinates put every atom within 0.01 Å of its measured place."], "notes_on_the_results": {"notes": ["Relaxed Ba₂MgWO₆: space group Fm-3m, 10 atoms in the primitive cell, 13.68 Å³ per atom, 7.02 g/cm³", "Neighbours: Ba has 12 O at 2.89 Å [BaO₁₂ cuboctahedron]. Mg has 6 O at 2.14 Å [MgO₆ octahedron]. W has 6 O at 1.95 Å [WO₆ octahedron]. O has 1 W at 1.95 Å, 1 Mg at 2.14 Å and 4 Ba at 2.89 Å. The shortest Ba–Mg distance is 3.54 Å and Ba–W 3.54 Å.", "Formation energy: −2.907 eV per atom, from bcc Ba (space group Im-3m), hcp Mg (space group P6_3/mmc), W's fitted energy and O₂'s fitted energy.", "Magnetism: no moments survive from a start with parallel spins.", "Occupations of the d shells' natural orbitals, out of 1 for each spin, with U = 6.2 eV on W: W, 0.39 × 2, 0.35 × 3 in both spins.", "Band gap (PBE+U): 3.09 eV, indirect, from Γ to X. The least direct gap is 3.14 eV, at X."]}, "run_times": {"this_calculation": ["PBE+U single point, 2 runs (10 atoms): 12 s (7×7×7 k-mesh) and 16 s (4×4×4 k-mesh, spin-polarised) on 4 vCPUs (Intel Xeon).", "PBE+U relaxation (10 atoms, 4×4×4 k-mesh, 5 steps): 12 s on 4 vCPUs (AMD EPYC).", "PBE+U single point with band energies, 3 runs (10 atoms, 7×7×7 k-mesh): from 4 s (bands at 6 k-points) to 9 s (bands at 33 k-points) on 4 vCPUs, summing to 18 s.", "Together these used 3.9 vCPU-minutes."]}}